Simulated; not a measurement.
{"material": "amorphous Ti₀.₆Sn₀.₄O₂ on GaN", "family": "amorphous insulators on GaN and silicon carbide", "design": {"channel": "GaN", "host": "Ti", "guest": "Sn", "share": 0.4, "nitrogen": 0}, "what": "one cell of amorphous Ti₀.₆Sn₀.₄O₂", "formula": "Sn14Ti21O70", "method": "Quenched from the melt with the learned potential PET-MAD, which also gave the vibrations, and relaxed with its cell in r²SCAN (our DFT code). The gap with vibrations is from one snapshot, so its difference from the gap at rest is noisy. A gap is at Γ. It passes over one filled level for every 20 anions, and up to as many empty ones that are spread over fewer than ten atoms. The optical permittivity is from r²SCAN in VASP.", "check_against_measurements": {"summary": "Barriers for holes were compared with 18 photoemission values from three groups, mostly of simple oxides on GaN. A change of insulator within one group's values was 0.63 eV off, against 1.03 eV for predicting no change, but among the metal oxides alone it was hardly better than predicting no change. Barriers for electrons failed the same check (1.6 eV off, no better than no change), and oxynitrides, the interface's own dipole and the other properties are unchecked.", "properties": {"barrier for holes": {"bar": "missed, with an error in a change of 0.63 eV, where 0.5 was allowed and predicting no change gives 1.03", "least_change_taken_as_resolved": "0.65 eV"}}, "failed": {"barrier for electrons": "an error in a change of 1.63 eV, against a bar of 0.50 and 1.60 for predicting no change"}}, "known_limit": "Against 12 measured cases on GaN and SiC, ten of this method's conduction edges were within about 0.8 eV, as often high as low. MgO's was about 3 eV too low, and that of an oxide of Al and Ti 1.5 eV too high. So a change in the barrier for electrons between insulators was no better than predicting none.", "caveats": ["By our own rule, a cell is partly crystallised if its cations' strongest Bragg peak is over half a perfect crystal's. Glassy ones have 0.15 to 0.4 of it, and some lie between.", "The hybrid's gaps of these glasses can miss those of real films by about 2 eV either way. Silica's is 9.9 eV against a measured 8.9 (Afanas'ev and Stesmans, 2000), and MgO's barriers on GaN are 2.3 eV for holes and 0.1 for electrons, against a measured 1.2 and 2.8 (Supardan and colleagues, 2019)."], "quench_ps": 14.7, "partly_crystallised": false, "density_g_cm3": 4.337, "optical_permittivity_zz": 4.195, "gap_ev": {"r2scan": 3.175, "hse06": 4.299, "dielectric_dependent_pbe0": 4.942, "dielectric_dependent_pbe0_with_vibrations": 4.495}, "cations": {"Sn": {"anions_around": 5.429, "median_bond_angstrom": 2.04}, "Ti": {"anions_around": 5.238, "median_bond_angstrom": 1.922}}, "largest_force_left_ev_angstrom": 0.033, "structure_from_learned_potential": {"lattice_angstrom": [[11.343, 0.0, 0.0], [0.0, 11.343, 0.0], [0.0, 0.0, 11.343]], "sites_fractional": [["O", 0.0997, 0.2119, 0.8281], ["O", 0.8409, 0.7017, 0.9942], ["O", 0.3094, 0.3685, 0.4126], ["O", 0.5199, 0.2409, 0.8039], ["O", 0.4154, 0.1407, 0.4326], ["O", 0.5454, 0.9415, 0.4042], ["Sn", 0.1782, 0.7665, 0.5324], ["Ti", 0.2662, 0.2187, 0.4021], ["Ti", 0.6896, 0.1924, 0.3176], ["Sn", 0.3303, 0.4739, 0.5508], ["Sn", 0.1243, 0.4692, 0.0566], ["Sn", 0.843, 0.7565, 0.4242], ["Ti", 0.6195, 0.9569, 0.1111], ["O", 0.7364, 0.0544, 0.7421], ["O", 0.3109, 0.2718, 0.887], ["O", 0.0591, 0.4432, 0.4468], ["Ti", 0.368, 0.8932, 0.9886], ["O", 0.2975, 0.1327, 0.2472], ["O", 0.1247, 0.932, 0.5396], ["Ti", 0.1067, 0.8142, 0.9814], ["O", 0.4017, 0.6624, 0.7959], ["O", 0.0123, 0.9234, 0.9286], ["Ti", 0.3974, 0.3573, 0.7923], ["Sn", 0.2302, 0.6307, 0.8251], ["O", 0.0843, 0.9868, 0.2593], ["O", 0.6519, 0.8124, 0.1564], ["O", 0.5208, 0.4524, 0.855], ["O", 0.972, 0.7211, 0.5439], ["O", 0.8465, 0.1143, 0.3361], ["O", 0.6907, 0.1186, 0.5016], ["Ti", 0.8895, 0.5687, 0.9167], ["Ti", 0.135, 0.1594, 0.1572], ["O", 0.7785, 0.0285, 0.1273], ["Ti", 0.993, 0.3122, 0.3943], ["O", 0.9111, 0.2637, 0.517], ["O", 0.4786, 0.5666, 0.5692], ["O", 0.9559, 0.53, 0.0874], ["O", 0.543, 0.5682, 0.087], ["Sn", 0.5364, 0.2179, 0.5504], ["O", 0.0584, 0.7672, 0.134], ["O", 0.8765, 0.8301, 0.7485], ["O", 0.6339, 0.9744, 0.9523], ["O", 0.7828, 0.8987, 0.5109], ["Ti", 0.0991, 0.5729, 0.3574], ["O", 0.0276, 0.4428, 0.8991], ["O", 0.6031, 0.2942, 0.3986], ["O", 0.6695, 0.3006, 0.6504], ["Sn", 0.5318, 0.623, 0.9264], ["O", 0.8851, 0.585, 0.7536], ["O", 0.5873, 0.0909, 0.246], ["Sn", 0.8903, 0.987, 0.8162], ["O", 0.3503, 0.7817, 0.5662], ["O", 0.2209, 0.5937, 0.4824], ["Ti", 0.509, 0.6842, 0.6715], ["O", 0.3982, 0.0271, 0.8899], ["O", 0.144, 0.2997, 0.0886], ["O", 0.8721, 0.8465, 0.268], ["O", 0.4552, 0.6716, 0.3079], ["O", 0.0542, 0.6795, 0.8908], ["O", 0.1864, 0.1809, 0.5376], ["Sn", 0.5636, 0.0726, 0.8253], ["O", 0.4116, 0.3241, 0.6239], ["O", 0.2479, 0.808, 0.8931], ["O", 0.9433, 0.6331, 0.3262], ["O", 0.1974, 0.0777, 0.0236], ["O", 0.8949, 0.3149, 0.0329], ["Ti", 0.6399, 0.9555, 0.5397], ["Ti", 0.8045, 0.1743, 0.0459], ["Ti", 0.2357, 0.1275, 0.8795], ["Ti", 0.1197, 0.0635, 0.6251], ["O", 0.2094, 0.0313, 0.7486], ["O", 0.2802, 0.4754, 0.7254], ["Sn", 0.6088, 0.6542, 0.226], ["Ti", 0.4239, 0.0393, 0.2867], ["O", 0.6847, 0.6945, 0.385], ["Sn", 0.4532, 0.7937, 0.4268], ["O", 0.4515, 0.969, 0.1313], ["Sn", 0.6749, 0.3492, 0.8299], ["O", 0.9751, 0.1307, 0.1381], ["O", 0.1556, 0.5233, 0.2237], ["O", 0.5286, 0.0563, 0.6475], ["Sn", 0.8988, 0.6938, 0.1612], ["O", 0.2575, 0.5449, 0.9744], ["O", 0.5707, 0.8088, 0.5858], ["Ti", 0.8255, 0.4153, 0.1506], ["O", 0.2446, 0.8608, 0.0996], ["O", 0.9565, 0.0756, 0.6725], ["O", 0.1397, 0.7013, 0.6907], ["O", 0.6231, 0.6614, 0.7811], ["O", 0.8982, 0.1271, 0.9205], ["O", 0.329, 0.9027, 0.3293], ["Ti", 0.9737, 0.2872, 0.8793], ["O", 0.6833, 0.2132, 0.9473], ["O", 0.7607, 0.5663, 0.1878], ["O", 0.1138, 0.228, 0.3204], ["Ti", 0.1792, 0.8625, 0.2465], ["Ti", 0.911, 0.0149, 0.2375], ["Sn", 0.8111, 0.1862, 0.6315], ["O", 0.4763, 0.7869, 0.9769], ["O", 0.1434, 0.749, 0.3579], ["O", 0.905, 0.3809, 0.2782], ["O", 0.8541, 0.3012, 0.7708], ["O", 0.7301, 0.2784, 0.178], ["O", 0.7567, 0.474, 0.9293], ["Ti", 0.9675, 0.7095, 0.7117]]}, "structure_after_r2scan": {"lattice_angstrom": [[11.268, 0.221, -0.125], [0.221, 11.353, -0.154], [-0.125, -0.154, 11.343]], "sites_fractional": [["O", 0.0949, 0.2068, 0.8259], ["O", 0.8377, 0.7013, 0.9918], ["O", 0.3088, 0.3639, 0.4144], ["O", 0.5194, 0.2351, 0.8089], ["O", 0.4119, 0.1362, 0.4339], ["O", 0.5467, 0.9374, 0.3974], ["Sn", 0.1721, 0.7666, 0.534], ["Ti", 0.2623, 0.2173, 0.4007], ["Ti", 0.6905, 0.1909, 0.3212], ["Sn", 0.3289, 0.4699, 0.5552], ["Sn", 0.1254, 0.467, 0.0554], ["Sn", 0.849, 0.7576, 0.4232], ["Ti", 0.6231, 0.961, 0.1099], ["O", 0.7335, 0.0604, 0.7452], ["O", 0.3076, 0.2688, 0.888], ["O", 0.067, 0.4461, 0.4577], ["Ti", 0.3679, 0.8928, 0.9878], ["O", 0.2965, 0.1325, 0.2444], ["O", 0.1214, 0.9358, 0.5338], ["Ti", 0.1083, 0.8139, 0.9829], ["O", 0.4033, 0.6592, 0.7936], ["O", 0.0104, 0.9251, 0.9315], ["Ti", 0.3928, 0.3536, 0.7973], ["Sn", 0.2339, 0.63, 0.8274], ["O", 0.089, 0.9873, 0.2561], ["O", 0.6596, 0.816, 0.1545], ["O", 0.5163, 0.4509, 0.8546], ["O", 0.9801, 0.7233, 0.5448], ["O", 0.8497, 0.1095, 0.344], ["O", 0.6885, 0.1128, 0.5026], ["Ti", 0.885, 0.5659, 0.912], ["Ti", 0.1335, 0.1583, 0.1538], ["O", 0.7802, 0.0318, 0.129], ["Ti", 0.0008, 0.3147, 0.4098], ["O", 0.9021, 0.269, 0.5193], ["O", 0.4773, 0.5594, 0.5704], ["O", 0.9572, 0.531, 0.0884], ["O", 0.5437, 0.5785, 0.0827], ["Sn", 0.5325, 0.2133, 0.5502], ["O", 0.0597, 0.7652, 0.1319], ["O", 0.876, 0.8316, 0.751], ["O", 0.6366, 0.9805, 0.9513], ["O", 0.7858, 0.8962, 0.517], ["Ti", 0.1046, 0.5688, 0.3578], ["O", 0.0216, 0.4406, 0.8989], ["O", 0.5975, 0.2899, 0.403], ["O", 0.6619, 0.2987, 0.6514], ["Sn", 0.5471, 0.6222, 0.9199], ["O", 0.8885, 0.5864, 0.7501], ["O", 0.5866, 0.0912, 0.2454], ["Sn", 0.8888, 0.9908, 0.8163], ["O", 0.3466, 0.7833, 0.5664], ["O", 0.2247, 0.5936, 0.4834], ["Ti", 0.5036, 0.6843, 0.6669], ["O", 0.3968, 0.0231, 0.8869], ["O", 0.1362, 0.2945, 0.0779], ["O", 0.8773, 0.8487, 0.2706], ["O", 0.4578, 0.6777, 0.305], ["O", 0.0551, 0.6815, 0.8873], ["O", 0.1687, 0.1879, 0.5293], ["Sn", 0.5576, 0.0646, 0.8194], ["O", 0.4058, 0.318, 0.6284], ["O", 0.248, 0.8082, 0.893], ["O", 0.9498, 0.6337, 0.3234], ["O", 0.2004, 0.0701, 0.0197], ["O", 0.8894, 0.3217, 0.0368], ["Ti", 0.6382, 0.95, 0.5364], ["Ti", 0.8051, 0.1795, 0.0528], ["Ti", 0.2365, 0.1246, 0.8782], ["Ti", 0.1158, 0.0682, 0.6204], ["O", 0.2159, 0.0349, 0.7379], ["O", 0.2759, 0.4729, 0.7274], ["Sn", 0.6109, 0.663, 0.2236], ["Ti", 0.4255, 0.0368, 0.2842], ["O", 0.6922, 0.6971, 0.3823], ["Sn", 0.4472, 0.7981, 0.4281], ["O", 0.4531, 0.968, 0.1295], ["Sn", 0.6709, 0.3463, 0.8307], ["O", 0.9725, 0.1328, 0.1418], ["O", 0.1624, 0.5136, 0.2251], ["O", 0.525, 0.0505, 0.6424], ["Sn", 0.9, 0.696, 0.1587], ["O", 0.2549, 0.5394, 0.9741], ["O", 0.5678, 0.806, 0.5802], ["Ti", 0.832, 0.4169, 0.1636], ["O", 0.2495, 0.852, 0.101], ["O", 0.9529, 0.073, 0.6724], ["O", 0.1435, 0.7045, 0.6928], ["O", 0.6251, 0.6636, 0.7726], ["O", 0.8974, 0.1307, 0.924], ["O", 0.3282, 0.9062, 0.3291], ["Ti", 0.9706, 0.2848, 0.8846], ["O", 0.683, 0.2301, 0.9612], ["O", 0.7636, 0.5692, 0.1867], ["O", 0.1129, 0.2337, 0.3126], ["Ti", 0.1814, 0.8571, 0.2454], ["Ti", 0.9142, 0.0144, 0.2391], ["Sn", 0.8082, 0.1858, 0.6301], ["O", 0.4836, 0.7908, 0.9678], ["O", 0.148, 0.746, 0.3563], ["O", 0.9174, 0.3867, 0.2895], ["O", 0.8486, 0.2997, 0.7742], ["O", 0.7377, 0.2818, 0.1931], ["O", 0.7442, 0.4873, 0.9149], ["Ti", 0.9709, 0.7088, 0.716]]}, "run_times": ["r²SCAN and HSE06 on the channel's crystal in our DFT code (4 atoms): 11 s on 16 vCPUs (Intel Xeon).", "melt, quench and vibrations of the glass with PET-MAD, 6 runs (105 atoms): 1,969 to 2,118 s each on 4 vCPUs (AMD EPYC).", "r²SCAN relaxation of the glass in our DFT code, 6 runs (105 atoms): 303 to 502 s each on 16 vCPUs (Intel Xeon).", "levels of the glass in our DFT code, once with HSE06 and twice with dielectric-dependent PBE0, 6 runs (105 atoms): 465 to 864 s each on 16 vCPUs (Intel Xeon).", "melt and quench of the insulator on the channel with PET-MAD, 10 runs (288 atoms): 714 to 1,967 s each on 16 vCPUs (AMD EPYC, Intel Xeon).", "r²SCAN relaxation of the stack in our DFT code, 10 runs (378 atoms): 444 to 991 s each on 16 vCPUs (Intel Xeon)."]}